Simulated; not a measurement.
{"formula": "NdB3O6", "space_group": "C2/c", "property": "point defect", "of": {"defect": "Si on B's site", "site": ["B", "8f", 0.2254, 0.433, 0.0839]}, "method": {"name": "DD-RSH-CAM supercell at one k-point, with the atoms held where r²SCAN left them after a search in PBEsol, and corrected for its size", "program": "VASP 6.6.1, with our DFT code for the band gap and the permittivities, and pydefect 0.10.1 for the correction", "known_error": "Seventeen donors' levels were 0.19 eV from measured ones on average, but the six deeper than 0.1 eV were 0.4 off and the worst 1.7."}, "notes": ["Charges from +1 to −1 were calculated, in a supercell of 80 atoms whose images lie 9.8 Å apart. There, at one mean-value k-point, away from Γ, VASP relaxed twelve defect structures with PBEsol, and then, with r²SCAN, the best at each charge that the defect held. A relaxation stops, often at its first step in the second functional, once it is predicted to gain under 4 meV more in the first or 8 meV in the second, and that gain is counted. One that runs out of steps may have up to 50 meV left. The size correction (after Kumagai and Oba) uses a static permittivity of 7.7 to 8.6 by axis. Of two sites it is on the one that is lowest at a charge of +1, by 0.61 eV in PBEsol. Its other charges were started only there, and on another site its levels may differ.", "Only the nearest neighbours are listed, so longer bonds may be left out.", "In our tests on nine oxides of Zn, Cd or main-group metals, DD-RSH-CAM's gap was always wider than the measured one, by 0.7 eV on average. So this gap may be too wide, and levels may lie nearer one edge or both than is given.", "The remaining notes are on the crystal's structure and ground state.", "A real form can lie above another if it is made at high pressure or temperature. DFT can also misrank two forms, as r²SCAN puts rutile above anatase, and hcp Co above bcc.", "Nd is calculated as trivalent, with its 4f electrons held in the core, so their moment and levels are left out. Its PAW file is pslibrary's, regenerated with an added f projector that was set by agreement with VASP.", "The gap in r²SCAN is usually too narrow, but the 4f levels that are left out, above all Pr's and Tb's, can really lie inside a wide gap, and make the real one narrower still."], "caution": "Some of these results are doubtful; see the notes after them.", "structure": {"cell": {"a": 9.8, "b": 8.102, "c": 6.37, "beta": 126.56}, "sites": [["Nd", "4e", 0, 0.1984, 0.25], ["B", "4e", 0, 0.7791, 0.25], ["B", "8f", 0.2254, 0.433, 0.0839], ["O", "8f", 0.1022, 0.3123, 0.9926], ["O", "8f", 0.1056, 0.1118, 0.712], ["O", "8f", 0.2006, 0.4121, 0.5009]], "relaxed_in": "r²SCAN", "starting_structure": "a measured one from the Crystallography Open Database"}, "values": {"host_band_gap_eV": 9.58, "stable_charges": [1, -1], "transition_levels": [{"charges": "+1/-1", "above_valence_band_eV": 6.32, "below_conduction_band_eV": 3.26}]}, "ground_state": {"method": "r²SCAN", "program": "our DFT code", "energy_above_hull_meV_per_atom": 11, "magnetic_order_without_4f_moments": "none"}, "notes_on_the_results": {"notes": ["VASP then ran DD-RSH-CAM on three of the defect's structures and on the perfect cell, with the atoms held. Those are the states that were stable in r²SCAN or might become so, and the hybrid hasn't tested any other charge. The valence-band top is the perfect cell's highest level, moved by r²SCAN's step from its k-point to the true top, and the gap of 9.6 eV is DD-RSH-CAM's by our DFT code. The 4f electrons of Nd are held in the core, so any band edge, level or trapping that they would bring is left out. DD-RSH-CAM's share of exact exchange falls from 100% at short range to 32% at long range, which is the inverse of the crystal's electronic permittivity, and is half way between at 0.3 Å.", "As the Fermi level rises through the gap, the defect's charge goes from +1 to −1. (+1/−1) lies 6.32 eV above the valence-band top and 3.26 eV below the conduction-band bottom. It takes more than one electron at once (negative U), and there the charge 0 lies 0.87 eV higher.", "Counting from the valence-band top, the study from r²SCAN's energies, in HSE06's gap of 7.4 eV, has (+1/−1) at 4.70 eV. That puts (+1/−1) 2.68 eV below HSE06's conduction-band bottom.", "At a charge of +1, it has 4 O at 1.57 to 1.68 Å, where B had 3 O at 1.33 to 1.41 Å, and lies 0.5 Å off the site. At a charge of −1, it has 3 O at 1.62 to 1.68 Å, where B had 3 O at 1.33 to 1.41 Å, and lies 0.8 Å off the site.", "At a charge of −1, DD-RSH-CAM leaves a force of 0.8 eV/Å, net of any in the perfect cell, on an atom, so that state might gain up to some tenths of an eV by relaxing.", "The remaining notes are on the crystal's structure and ground state.", "The crystal lies 11 meV per atom above another structure of this formula, one from the Materials Project in space group Pnma."]}, "run_times": {"this_property": ["Our DFT code, r²SCAN DFPT permittivity and Born charges with their ground state (20 atoms, 48 k-points): 57 s on 16 vCPUs (AMD EPYC).", "Our DFT code, RPA@r²SCAN dielectric matrix at one q-point with its ground state (20 atoms, 3 k-points, 847 empty bands, 150 eV screening cutoff): 12 s on 16 vCPUs (Intel Xeon).", "Our DFT code, DD-RSH-CAM single point (20 atoms, 3×3×3 k-mesh): 32 s on 16 vCPUs (Intel Xeon).", "Our DFT code, DD-RSH-CAM's screened stand-in single point with band energies (20 atoms, 3×3×3 k-mesh, bands at 5 k-points): 79 s on 16 vCPUs (Intel Xeon).", "Our DFT code, r²SCAN single point (20 atoms, 48 k-points): 6 s on 4 vCPUs (AMD EPYC).", "Our DFT code, HSE06 single point with band energies (20 atoms, 3×3×3 k-mesh, bands at 5 k-points): 58 s on 16 vCPUs (AMD EPYC).", "Our DFT code, r²SCAN single point with band energies (20 atoms, 100 k-points, bands at 4 k-points): 16 s on 4 vCPUs (AMD EPYC).", "Our DFT code, r²SCAN DFPT Γ-point phonons, permittivity and Born charges with their ground state (20 atoms, 48 k-points): 4.6 min on 16 vCPUs (AMD EPYC).", "pydefect, finite-size charge corrections, 13 runs: 2 to 3 s each on 4 vCPUs, summing to 29 s.", "Its runs, timed or not, include those on the perfect crystal, and the semilocal search for the defect's structures."]}}